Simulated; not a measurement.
{"formula": "LaAcCr2O8", "space_group": "I-4m2", "property": "refractive index and optical absorption", "method": {"name": "r²SCAN+U by independent particles, moved to HSE06's gap, without excitons, local fields, phonons or spin–orbit coupling", "program": "dft", "known_error": "We have no test on magnets, and in our tests on 54 other crystals with direct gaps over 1.2 eV, it missed the refractive index measured below the gap by 3% on average."}, "notes": ["HSE06 can hold up moments and open a false gap in a compound that is really a metal, as many with one d electron or a mixed valence are.", "The onsets share the error of HSE06's gap. In our tests on 44 magnetic insulators of 3d metals, HSE06 missed the measured gap, mostly an edge of absorption, by 0.7 eV on average, and was usually too wide.", "Coordinates of k are in the reciprocal axes of the conventional cell.", "The remaining notes are on the crystal's structure and ground state.", "r²SCAN+U can choose the wrong magnetic order, or give one to a crystal that really has none."], "caution": "Some of these results are doubtful; see the notes after them.", "values": {"refractive_index_at_long_wavelengths": 2.0, "electronic_permittivity": 4.01, "refractive_index_at_589_nm": 2.07, "refractive_index_at_589_nm_by_polarisation": {"across c": 2.03, "along c": 2.16}, "birefringence_at_long_wavelengths": 0.139, "birefringence_at_589_nm": 0.126, "abbe_number": null, "onset_of_direct_absorption_at_1_per_μm_eV": 2.36, "onset_above_band_gap_eV": 0.14, "onset_of_direct_absorption_at_10_per_μm_eV": 4.32, "direct_absorption_at_589_nm_per_μm": 0, "efficiency_of_an_ideal_solar_cell_0.5_μm_thick_by_direct_absorption_percent": 8.2}, "structure": {"cell": {"a": 7.527, "c": 6.588}, "sites": [["La", "2a", 0, 0, 0], ["Cr", "2b", 0, 0, 0.5], ["Cr", "2c", 0, 0.5, 0.25], ["Ac", "2d", 0, 0.5, 0.75], ["O", "8i", 0.1706, 0, 0.3311], ["O", "8i", 0.325, 0, 0.9134]], "relaxed_in": "r²SCAN+U (U = 1 eV on Cr)", "starting_structure": "a calculated one from the Alexandria database"}, "ground_state": {"method": "r²SCAN+U", "program": "dft", "energy_above_hull_meV_per_atom": 24, "magnetic_order": "ferrimagnetic"}, "notes_on_the_results": {"notes": ["Every transition is moved up by 1.73 eV, which makes the least direct gap 2.22 eV, as in HSE06. That is also its band gap.", "The transition across r²SCAN+U's least direct gap, at the zone-boundary point k = (1, 0, 0), is forbidden or nearly so: its Kane energy 2|p|²/m is under 0.01 eV. No transition at that point up to 3.0 eV higher has a mean Kane energy of 1 eV.", "Some polarisation reaches 1 per μm at 2.32 eV, and at 2.52 eV all of them do, a spread of 0.20 eV. By axis, it is first reached at 2.32 eV across c and 2.52 eV along c.", "Up to 9 eV, the mean ε₂, smoothed by 0.1 eV, has 6 peaks, of which the lowest in energy and the most prominent are 0.28 at 2.5 eV, 1.9 at 4.8 eV, 5.1 at 7.1 eV and 5.7 at 8.2 eV.", "The mean index rises by 0.0223 from 656 to 486 nm, for an Abbe number of 48.2, which doesn't count, since the crystal absorbs at or near those wavelengths.", "Sunlight (AM1.5G) offers 10.3 mA/cm² above the band gap of 2.22 eV, of which a film 500 nm thick on a mirror, with no reflection at its front, absorbs 4.7. With only the radiative loss of a perfect absorber with that gap, a film's efficiency would be 8.2%. That is as uncertain as the absorption near the edge.", "The shift exceeds the gap that it corrects, so the strength of the absorption near the edge is uncertain. Where that absorption is strong, the index is uncertain too, even at long wavelengths. In a magnet one shift for all transitions is crude, and those within an ion's own shell, which colour many such crystals, are missing. r²SCAN+U misplaces the f levels of La, so the transitions from or to them are unreliable.", "The remaining notes are on the crystal's structure and ground state.", "Its opposed Cr moments are equal, as in an antiferromagnet, and it counts as ferrimagnetic only because no symmetry relates their sites.", "In our tests on oxides of tetravalent or pentavalent Cr, so narrow a gap in r²SCAN with a U was typically a quarter of HSE06's. So it may be several times too narrow, though the only one that we could set against measurement was too wide."]}, "run_times": {"this_property": ["HSE06 single point (12 atoms, 32 k-points, spin-polarised): 38 s on 16 vCPUs (Intel Xeon).", "r²SCAN+U single point with independent-particle optics, 2 runs (12 atoms, 6×6×6 k-mesh, spin-polarised): 89 s (1 k-point for the optics, 49 empty bands) and 17 min (74 empty bands, k·p interpolation between the k-points) on 4 vCPUs (Intel Xeon).", "Together these used 83 vCPU-minutes."]}}